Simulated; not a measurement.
{"material": "amorphous B₃₈Si₃₇Al₂₅ oxynitride with 36% N", "family": "silicate glasses and oxynitrides", "design": {"base": "Al", "second": "Si", "second_percent": 37, "third": "B", "third_percent": 38, "fourth": null, "fourth_percent": 0, "nitrogen": 36}, "nominal_atomic_percent": {"Al": 10.3, "B": 15.65, "N": 21.17, "O": 37.64, "Si": 15.24}, "method": "The learned potential PET-MAD-S 1.6 cooled 6 melts of about 100 atoms (starting temperature 3700 to 4300 K) at 100 to 120 K/ps, with its pressure corrected to DFT's, to 45% of their starting temperature, and then to 300 K in a few ps. r²SCAN+rVV10 then relaxed each glass's atoms and volume at 0 K. Springs kept the hot anions from pairing. So fast a quench leaves more disorder than a real glass has, and the composition may really crystallise or unmix. VASP then calculated the cells in r²SCAN+rVV10 at one k-point, without spin. A cell counts as relaxed if no force is over 0.15 eV/Å. A learned potential proposes how the ions follow a strain or a field, and directions in which it slides are pinned. That can leave one cell's modulus a fifth too high. The moduli are Voigt's averages, an upper bound. Neighbours are counted within 1.32 times the cation's usual distance to its three nearest anions, and their means are over the cations. The mean bond length averages each kind of bond's median. The formation energy is from the elements' crystals and molecules, whose runs had their own cutoff and k-meshes, with no correction. The electrons' responses are plain r²SCAN's. The spectrum is of independent electrons on a finer mesh, with the empty bands raised by HSE06's shift. Tauc's line is fitted where α is 30,000 to 200,000 per cm, and no gap is given where it ends well below the cells' lowest transitions. The index is at 633 nm, from ε∞ in a finite field, with that spectrum's dispersion.", "check_against_measurements": {"summary": "Against measurements on dense films and bulk glasses of oxides and oxynitrides, this method's mean error, and its root-mean-square error in a change, were: density 1% low and 5% (45 cases); Young's modulus 18% low and 21% (29 cases); index 1% high and 3% (34 cases); dielectric constant κ 3% low and 37% (76 cases); Tauc gap 13% low and 23% (31 cases, and 1 with no value). Over amorphous materials of all sorts, they were 1% high and 2% for 50 bond lengths, and 1% high and 13% for 53 coordination numbers. No formation energy or thermal conductivity was compared.", "properties": {"density": {"bar": "met", "least_change_taken_as_resolved": "12%"}, "Young's modulus": {"bar": "missed, with an error in a change of 21% (23% among films), against a bar of 11% and 64% for predicting no change", "least_change_taken_as_resolved": "26%"}, "refractive index": {"bar": "missed, with an error in a change of 4.1% among films, against a bar of 3.5% and 19% for predicting no change", "least_change_taken_as_resolved": "7%"}, "dielectric constant κ": {"bar": "missed, with an error in a change of 37% (45% among films), against a bar of 15% and 90% for predicting no change", "least_change_taken_as_resolved": "45%"}, "Tauc gap": {"bar": "missed, with an error in a change of 23%, against a bar of 9% and 39% for predicting no change", "least_change_taken_as_resolved": "26%"}, "mean bond length": {"bar": "missed, with an error in a change of 2.7% among films, against a bar of 2% and 22% for predicting no change", "least_change_taken_as_resolved": "4%"}, "mean coordination number": {"bar": "missed, with an error in a change of 13% (15% among films), against a bar of 10% and 69% for predicting no change", "least_change_taken_as_resolved": "17%"}}}, "caution": "Some of these results are doubtful; see the notes after them.", "density_g_per_cm3": {"mean": 2.534, "standard_error": 0.029, "cells": 6}, "youngs_modulus_gpa": {"mean": 108.776, "standard_error": 4.617, "cells": 6}, "refractive_index": {"mean": 1.705, "standard_error": 0.005, "cells": 4}, "static_dielectric_constant": {"mean": 6.127, "standard_error": 0.197, "cells": 4}, "tauc_gap_ev": {"mean": 5.489, "standard_error": 0.064, "cells": 4}, "mean_coordination": {"mean": 3.685, "standard_error": 0.017, "cells": 6}, "mean_bond_length_angstrom": {"mean": 1.643, "standard_error": 0.006, "cells": 6}, "formation_energy_ev_per_atom": {"mean": -2.127, "standard_error": 0.017, "cells": 6}, "reuss_lower_bound_on_youngs_modulus_gpa": 95.015, "neighbours": {"Al": {"N": {"number": 1.645, "median_distance_angstrom": 1.894}, "O": {"number": 2.677, "median_distance_angstrom": 1.81}}, "B": {"N": {"number": 1.447, "median_distance_angstrom": 1.451}, "O": {"number": 1.5, "median_distance_angstrom": 1.375}}, "N": {"Al": {"number": 0.797, "median_distance_angstrom": 1.894}, "B": {"number": 1.062, "median_distance_angstrom": 1.451}, "Si": {"number": 1.266, "median_distance_angstrom": 1.724}}, "O": {"Al": {"number": 0.735, "median_distance_angstrom": 1.81}, "B": {"number": 0.624, "median_distance_angstrom": 1.375}, "Si": {"number": 0.916, "median_distance_angstrom": 1.631}}, "Si": {"N": {"number": 1.761, "median_distance_angstrom": 1.724}, "O": {"number": 2.25, "median_distance_angstrom": 1.631}}}, "spectrum": {"note": "Near and below the gap it includes the defect states that so fast a quench leaves.", "photon_energy_ev": [4.5, 5.0, 5.5, 6.0, 6.5, 7.0, 7.5, 8.0, 8.5], "epsilon_2": [0.001, 0.015, 0.034, 0.127, 0.348, 0.747, 1.08, 1.48, 1.81]}, "notes_on_the_results": {"known_limit": "Over the 6 cells of amorphous B₃₈Si₃₇Al₂₅ oxynitride with 36% N, 6 of the 94 B atoms have only two neighbours. The learned potential's fast quench often leaves such atoms, so boron's coordination here, and the properties that depend on it, needn't be a real glass's.", "remarks": ["HSE06's highest filled and lowest empty levels at Γ, which may be a defect's, lie 4.38, 5.05, 5.14, 4.99 eV apart in the cells. It puts the six levels on each side of the gap 0.95 eV further apart, on average, than r²SCAN does.", "Tauc's line is fitted to the cells' mean r²SCAN spectrum of independent electrons, raised by that much, where α is 30,000 to 200,000 cm⁻¹. α first reaches 10,000 cm⁻¹ at 5.75 eV and 100,000 cm⁻¹ at 6.85 eV.", "The cells' own indices are 1.702, 1.701, 1.698, 1.719, and those cells' mean density is 2.563 g/cm³."]}, "run_times": ["melt and quench on the learned potential PET-MAD-S 1.6 (with VASP's single points, to correct its pressure), 6 runs (97 to 102 atoms): 5,104 to 5,882 s each on 4 vCPUs (AMD EPYC).", "r²SCAN+rVV10 relaxation in VASP, 6 runs (97 to 102 atoms): 255 to 759 s each on 16 vCPUs (AMD EPYC).", "r²SCAN response to a field in VASP, 4 runs (97 to 102 atoms): 731 to 1,275 s each on 16 vCPUs (AMD EPYC, Intel Xeon).", "r²SCAN+rVV10 force constants in VASP, 4 runs (97 to 102 atoms): 317 to 476 s each on 16 vCPUs (AMD EPYC, Intel Xeon).", "r²SCAN+rVV10 elastic constants in VASP, 6 runs (97 to 102 atoms): 609 to 810 s each on 16 vCPUs (AMD EPYC, Intel Xeon).", "HSE06 levels in VASP, 4 runs (97 to 102 atoms): 97 to 142 s each on 16 vCPUs (AMD EPYC, Intel Xeon).", "r²SCAN optical spectrum in VASP, 4 runs (97 to 102 atoms): 337 to 486 s each on 16 vCPUs (AMD EPYC, Intel Xeon)."]}